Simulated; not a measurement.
{"series": "Knocking Ga, kicked with any ligands of its own, off a rearranged form of amorphous InGaZnO₄ with OH, along the normal, after a modification (2 in the cell, or 1.7 per nm²)", "what_changes": "the modifier, and with it the site", "about": "These values are gathered from the members' own records, and the series may have further members that aren't given here. A pair of members is compared in the methods that have both. The methods disagree on it if two put it in opposite orders, each by more than any stated margin, and it's otherwise too close to tell if one is within that margin. Signs are counted likewise. A percentage is null where the mean size is within the margin. Agreement between methods doesn't show that they're right.", "quantities": [{"quantity": "the frozen removal energy, in eV", "methods_and_checks": ["In VASP, on few k-points. The energy to take the kicked atoms far away with every atom frozen, theirs and the slab's, as single points on the r²SCAN structure. The slab and the free atoms are each neutral, and each the lowest that a few starting spins led to. The other methods start from r²SCAN's electronic states, and only rVV10 has long-range dispersion. Nothing relaxes, so it's more than a desorption energy. It can't be measured."], "members": [{"member": "OH replaced by Br: GaBr from atom 85, with 3 bonds to O", "r²SCAN": 8.47, "r²SCAN+rVV10": 8.84, "PBEsol": 8.22, "RPBE": 6.68, "HSE06": 8.55}, {"member": "added HCl: GaCl from atom 78, with 3 bonds to O", "note": "Its own record lists doubts.", "r²SCAN": 8.54, "r²SCAN+rVV10": 8.85, "PBEsol": 8.28, "RPBE": 6.7, "HSE06": 8.64}], "agreement": {"margin": 0.1, "all methods": {"on_each_member's_sign": {"agree": 2, "disagree": 0}, "on_each_pair's_order": {"agree": 0, "disagree": 0, "too_close_to_tell": 1}}, "r²SCAN+rVV10 against r²SCAN": {"on_each_member's_sign": {"agree": 2, "disagree": 0}, "on_each_pair's_order": {"agree": 0, "disagree": 0, "too_close_to_tell": 1}, "mean_difference": 0.34, "mean_absolute_difference_as_percent_of_the_mean_size": 4.0, "mean_absolute_difference_in_changes_between_members_as_percent_of_their_mean_size": null}, "PBEsol against r²SCAN": {"on_each_member's_sign": {"agree": 2, "disagree": 0}, "on_each_pair's_order": {"agree": 0, "disagree": 0, "too_close_to_tell": 1}, "mean_difference": -0.255, "mean_absolute_difference_as_percent_of_the_mean_size": 3.0, "mean_absolute_difference_in_changes_between_members_as_percent_of_their_mean_size": null}, "RPBE against r²SCAN": {"on_each_member's_sign": {"agree": 2, "disagree": 0}, "on_each_pair's_order": {"agree": 0, "disagree": 0, "too_close_to_tell": 1}, "mean_difference": -1.81, "mean_absolute_difference_as_percent_of_the_mean_size": 21.3, "mean_absolute_difference_in_changes_between_members_as_percent_of_their_mean_size": null}, "HSE06 against r²SCAN": {"on_each_member's_sign": {"agree": 2, "disagree": 0}, "on_each_pair's_order": {"agree": 0, "disagree": 0, "too_close_to_tell": 1}, "mean_difference": 0.09, "mean_absolute_difference_as_percent_of_the_mean_size": 1.1, "mean_absolute_difference_in_changes_between_members_as_percent_of_their_mean_size": null}}}]}